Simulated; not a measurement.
{"formula": "Sc2CuAl3", "space_group": "R-3m", "property": "relaxed structure and formation energy", "method": {"name": "r²SCAN", "program": "dft", "known_error": "On alloys and other crystals with few anions or none in our tests, it missed measured formation enthalpies by 0.05 eV per atom and volumes by 1.5% on average. Its competing phases and elements may have used any of our builds. Put on one zero, their energies agreed within 0.13 meV per atom in nine of ten, but about one magnetic run in fifty ended in another state."}, "notes": ["A learned potential took the relaxation's first steps, and DFT finished it. No distortion of lower symmetry was looked for, except any that an order of spins or orbitals brings, so the crystal may be unstable against one.", "The hull is built from a list of measured and predicted phases of these elements, in the same method. Most of those were relaxed by a learned potential and then loosely by DFT, which in a few left the potential's cell as it was.", "In our tests the cohesive energies of 22 transition metals missed by 0.4 eV per atom on average, and a compound carries its elements' errors in proportion.", "The states at the Fermi level are averaged over about 0.1 eV.", "The formation energy is relative to hcp Sc (ferromagnetic in r²SCAN, unlike the real metal; the moments lower that metal by about 40 meV per Sc atom), fcc Cu and fcc Al."], "caution": "Some of these results are doubtful; see the notes after them.", "values": {"formation_energy_eV_per_atom": -0.518, "energy_above_hull_meV_per_atom": 0, "cohesive_energy_eV_per_atom": 4.31, "band_gap_eV": 0.0, "states_at_fermi_level_per_eV_per_atom": 0.66, "unenhanced_sommerfeld_coefficient_mJ_per_K2_per_mol_of_atoms": 1.57, "density_g_per_cm3": 3.81, "volume_Å3_per_atom": 17.04, "magnetic_order": "none", "kind_of_order_is_decided_in_this_method": false, "list_of_orders": [{"order": "parallel spins", "energy_meV_per_magnetic_atom": -1.8}, {"order": "no moments", "energy_meV_per_magnetic_atom": 0}], "dimensions_of_bonding": 3, "is_polar": false, "nearest_neighbours_Å": {"Cu–Al": 2.59, "Sc–Al": 3.02}, "neighbours": {"Sc": "9 Al (3 at 3.02 and 6 at 3.08 Å), 4 Sc (1 at 3.11 and 3 at 3.25 Å) and 3 Cu at 3.12 Å", "Cu": "6 Al at 2.59 Å and 6 Sc at 3.12 Å [icosahedron]", "Al": "2 Cu at 2.59 Å, 4 Al at 2.66 Å and 6 Sc (2 at 3.02 and 4 at 3.08 Å) [icosahedron]"}, "lowest_mixture_of_other_formulas": [{"formula": "ScAl2", "space_group": "Fd-3m", "share_of_atoms": 0.5, "formation_energy_eV_per_atom": -0.53, "structure_is_from": "the Materials Project"}, {"formula": "ScCuAl", "space_group": "P-62m", "share_of_atoms": 0.5, "formation_energy_eV_per_atom": -0.493, "structure_is_by_analogy": true}], "energy_above_that_mixture_meV_per_atom": -7}, "structure": {"cell": {"a": 5.329, "c": 12.47}, "sites": [["Sc", "6c", 0, 0, 0.3754], ["Cu", "3a", 0, 0, 0], ["Al", "9d", 0.5, 0, 0.5]], "relaxed_in": "r²SCAN", "before_relaxation": {"source": "a calculated one, made by putting other elements into a structure from the Materials Project or the Crystallography Open Database and relaxing it with the learned potential PET-OMat", "space_group": "R-3m", "cell": {"a": 5.361, "c": 12.456}, "sites": [["Sc", "6c", 0, 0, 0.3756], ["Cu", "3a", 0, 0, 0], ["Al", "9d", 0.5, 0, 0.5]]}}, "notes_on_the_results": {"notes": ["Another structure of this formula, one built by analogy with a form of Sc₂CuGa₃, in space group Pmm2, lies 51 meV per atom above the crystal.", "Not all of this formula's structures in our list were calculated, and another may lie nearer to the crystal in energy than the one that is 51 meV per atom higher.", "The relaxed crystal is itself among the listed phases, one from our own calculations.", "The magnetic order is undecided, since the lowest states are too close to rank with confidence. One of them has a net moment of 0.5 μB per formula unit, and the values are for another.", "This is the lowest state found from eight collinear starts. The list's distances and energies, per Sc, are from rougher runs with fewer k-points, on the structure relaxed from parallel spins. The differences below zero are too small for those runs to tell, and the lowest had no final run."]}, "run_times": {"relaxation_and_ground_state": ["The learned potential PET-MAD, first guess at the structure, which DFT may not use (6 atoms): 9 s on 4 vCPUs (Intel Xeon).", "r²SCAN single point, 10 runs: from 5 s (6 atoms, 7×7×7 k-mesh, light settings) to 23 s (12 atoms, 200 k-points, spin-polarised, light settings) on 4 vCPUs (AMD EPYC), summing to 1.9 min.", "r²SCAN single point, 2 runs (12 atoms, 200 k-points, spin-polarised, light settings): 13 to 26 s each on 16 vCPUs (AMD EPYC).", "r²SCAN relaxation (6 atoms, 7×7×7 k-mesh, 5 steps): 13 s on 4 vCPUs (AMD EPYC).", "r²SCAN single point with band energies (6 atoms, 448 k-points, bands at 247 k-points): 18 s on 4 vCPUs (AMD EPYC).", "Together these used 21 vCPU-minutes."]}}